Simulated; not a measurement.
{"subject": "cubic BN with Be on 1.56% of the B sites (1.3×10²¹ cm⁻³)", "series": ["Dopants on 1.56% of the B sites of cubic BN (1.3×10²¹ cm⁻³)", "Be on B in cubic BN"], "host": {"name": "cubic BN", "space_group": "F-43m", "conventional_vectors_ang": {"a": [3.61, 0.0, 0.0], "b": [0.0, 3.61, 0.0], "c": [0.0, 0.0, 3.61]}, "about": "Its lattice was relaxed beforehand in our DFT code, with r²SCAN.", "conduction_edge_at": "X", "valence_edge_at": "Γ"}, "cell": {"about": "One neutral dopant in a periodic cell with the undoped lattice, so the dopants form an ordered array, all of them substitutional, with no pairs, clusters or compensating defects. It doesn't show whether so much can be dissolved, or how much of it would be active in a real sample. In particular, one neutral dopant can't form a negative DX centre by taking another's electron.", "formula": "B63N64Be", "nearest_dopants_apart_ang": 10.2, "vectors_ang": [[0.0, 7.219, 7.219], [7.219, 0.0, 7.219], [7.219, 7.219, 0.0]]}, "structure": {"method": "r²SCAN in VASP 6.6.1 (our patched build), on a k-mesh of 3×3×3, through Γ, with our own optimiser. PBEsol first relaxed 6 starts with no symmetry in a cell of 64 atoms: the dopant on its site, with its neighbours moved out or in, with a bond broken in either of two ways, and shaken. r²SCAN then relaxed the lowest few there, each with the symmetry that it nearly had, and the best once more with no symmetry and a bond stretched. The lowest, and up to three others that might be lower at this concentration, were then relaxed in this cell. A form with less symmetry is taken only if it's lower by about 0.03 eV. In r²SCAN, a dopant whose valence differs from the replaced atom's began with a moment, and unless one is given lost it, or was lower without it. A hybrid's own relaxation, which wasn't run, might trap a carrier that this leaves free.", "site": "B site, beside 4 N", "point_group": "-43m", "keeps_the_site's_symmetry": true, "dopant's_move_ang": 0.0, "bonds_ang": ["N 1.648", "N 1.648", "N 1.648", "N 1.648"], "the_replaced_atom's_bonds_ang": ["N 1.563", "N 1.563", "N 1.563", "N 1.563"], "atoms_near_the_dopant_ang": ["Be 0.000 0.000 0.000", "N 0.952 -0.952 -0.952", "N 0.952 0.952 0.952", "N -0.952 -0.952 0.951", "N -0.952 0.952 -0.952", "B 1.802 1.802 0.016", "B -1.802 -1.802 0.016", "B 1.802 0.016 1.802", "B -0.016 -1.802 1.802", "B -1.802 0.016 -1.802", "B -0.016 1.802 -1.802", "B 0.016 1.802 1.802", "B -1.802 -0.016 1.802", "B -1.802 1.802 -0.016", "B 0.016 -1.802 -1.802", "B 1.802 -0.016 -1.802", "B 1.802 -1.802 -0.016", "N 2.708 0.901 -0.901", "N -0.901 -2.708 -0.901", "N 2.708 -0.901 0.901", "N 0.901 -2.708 0.901", "N -0.901 -0.901 -2.708", "N 0.901 0.901 -2.708", "N 0.901 -0.901 2.708", "N 0.901 2.708 -0.901", "N -2.708 -0.901 -0.901", "N -0.901 0.901 2.708", "N -0.901 2.708 0.901", "N -2.708 0.901 0.901", "B 0.000 0.000 3.605", "B 0.000 3.605 0.000", "B -3.605 0.000 0.000", "B 3.605 0.000 0.000", "B 0.000 -3.605 0.000", "B 0.000 0.000 -3.605", "N 2.716 2.716 0.904", "N -2.716 -2.716 0.904", "N 2.716 0.904 2.717", "N -0.904 -2.716 2.716", "N -2.716 0.904 -2.716", "N -0.904 2.716 -2.716", "N 0.904 2.716 2.716", "N -2.716 -0.904 2.716", "N -2.716 2.716 -0.904", "N 0.904 -2.716 -2.716", "N 2.716 -0.904 -2.716", "N 2.716 -2.716 -0.904"]}, "lattice_strain": {"method": "r²SCAN in VASP 6.6.1 (our patched build): the doped cell's stress, less the undoped cell's and corrected for the plane waves' cutoff and the forces left on its atoms, over the host's stiffness. This is the strain that would free the cell, to first order, averaged over the dopant's orientations. It includes the free carriers' own effect. The bands below are at the undoped lattice, and the gap's further change is the undoped host's under this strain, in r²SCAN.", "known_error": "Against measured lattices, for 17 dopants in Si, Ge, diamond, GaAs, GaSb and two oxides, the median error in the strain over the dopants' density was 0.25 Å³, or 9%, with every sign right, which passed our check. In those oxides, Nb's in SrTiO₃ was 1% too large, and Sn's in In₂O₃ 37% too small. It has no layered host.", "mean_linear_strain_percent": 0.114, "linear_strain_over_the_dopants'_density_ang3": 0.85, "gap's_further_change_eV": -0.004}, "bands": {"method": "Each method is a self-consistent run in VASP 6.6.1 (our patched build) on the structure above, with a Gaussian smearing of 0.08 eV and no spin–orbit coupling. Our own script unfolds its orbitals by projecting them on the host's Bloch states. A doped cell's band edge is where most of the weight of the host's edge state has gone, so the dopant's own states may lie in the gap beyond it. Where the dopant splits degenerate states, an edge or valley is the mean of those that fold onto one k-point of the cell. Changes are from the same cell with no dopant, and an edge's own shift is against the mean potential at the cores of the host's atoms beyond the dopant's neighbours. A share on an atom is that of the weight within all the atoms' spheres. Carriers count as free where over half of their orbital (or 35%, if that gives a whole number of them) lies on the host's few states nearest the edge, or nearly all on its nearest dozen, and the edge itself holds some. Two filled orbitals that share one such state evenly count as one. The plane waves reach 430 eV, with the PAW files B_GW, Be_GW and N_GW. The undoped host's Fermi surface for that many carriers comes from fine k-meshes of its primitive cell, in the same method, at 0 K, and gives the rigid bands' values. The unfolded band's shift and slope at 4 pairs of k-points then give the values with the dopant, and those with the same carriers in a uniform background in its place. Those points lie away from the array's Bragg planes, on HSE06's surface for the nearest of 0.5, 1, 2 or 3 carriers in the cell. An ordered array also slows an orbital just by mixing in the host's states that it folds nearby, as a random alloy wouldn't. So the slope is divided by that which the same mixture of up to 14 of the nearest would have in the rigid bands. The Fermi level and the edges keep the array's repulsion between those states, except among nearly level ones, whose mean is taken. The optical mass is ne²/ε₀ωp², with ωp unscreened, so a measured plasma edge lies lower by about √ε∞. It has no enhancement by phonons. None of these functionals has the carriers' dynamical screening, which narrows a real doped crystal's gap, and only the hybrid has part of their exchange. The array folds host states near the valence edge onto each other, and the dopant's self-consistent potential mixes them. The scattering potential is the root-mean-square matrix element between those that first become nearly level, about 0.30 eV from the edge and 0.75 Å⁻¹ apart, times the cell's volume. Where a second band is nearly level at the same wavevector, the mean includes the element with it too, which may be zero by symmetry. In the Born approximation the rate of scattering between them goes as its square. It isn't a mobility, and says nothing of scattering between other states. It's left out where the dopant mixes them strongly with further levels.", "known_error": "The masses missed our check against measured plasma energies: for 10 pairs of host and dopant, HSE06's median error was 32%, and the meta-GGAs' 19 to 34%. In HSE06, Mo in In₂O₃ got no mass, and counts as a miss. P in Ge was within 1%, Sn in In₂O₃ about 10% too light, C in GaAs 45% too heavy, and Nb in SrTiO₃ 65% too light. Two labs' masses for Al in ZnO themselves differ by a factor of 1.8. The rise of the absorption edge, or of the Fermi level over the valence edge, missed our check: for 10 donors in oxides and GaN, HSE06's was always above the measured one, by a median of 0.24 eV, or 82%, and the meta-GGAs' by 0.23 to 0.29 eV. It had the right order in 39 of the 41 pairs of one lab's samples that differ by over 0.05 eV. The gap's narrowing by carriers missed our check: for Si in β-Ga₂O₃ and Zn in GaAs, HSE06 gave only about 12% of that inferred from measurements, and the meta-GGAs about 5%. In our tests on F in ZnO and Al in Si, a cutoff of 620 eV with finer grids moved the meta-GGAs' change of gap, Fermi level and mass by at most 1%. For Al in 54 atoms of Si, a finer k-mesh moved HSE06's by 3%, 1% and under 1%. The array's shape matters. For 147 dopants in two shapes of cell, scaled to one concentration, r²SCAN's change of gap differed by a median of 0.012 eV (28% of it), and for one in ten by over 0.04 eV, or more than its own size. Between two shapes of cell, for 120 donors and acceptors in r²SCAN, the dopant's effect on the Fermi level differed by a median of 0.006 eV (2% of its depth), and for one in ten by over 0.04 eV (9%). Its effect on the mass differed by under 4% of the mass for nine in ten.", "HSE06, a screened hybrid": {"k_mesh": "2×2×2, through Γ", "spin": "It was run without spin.", "outcome": "Each dopant gives 1 free hole to the host's valence band, or 1.3×10²¹ cm⁻³.", "undoped_gap_eV": 5.786, "gap_change_eV": -0.092, "conduction_edge": {"shift_eV": 0.058, "weight_kept_percent": 100, "on_the_dopant_percent": 0.7}, "valence_edge": {"shift_eV": 0.151, "weight_kept_percent": 94, "on_the_dopant_percent": 1.5}, "free_holes": {"with_the_dopant": {"fermi_level_below_the_valence_edge_eV": 0.206, "fermi_level_below_the_conduction_edge_eV": 5.9, "optical_mass_in_electron_masses": 0.719, "unscreened_plasma_energy_eV": 1.6}, "undoped_in_a_uniform_background": {"gap_change_eV": -0.023, "fermi_level_below_the_valence_edge_eV": 0.225, "optical_mass_in_electron_masses": 0.664, "unscreened_plasma_energy_eV": 1.66}, "undoped_with_rigid_bands": {"fermi_level_below_the_valence_edge_eV": 0.209, "optical_mass_in_electron_masses": 0.679, "unscreened_plasma_energy_eV": 1.64, "states_at_the_fermi_level_per_eV_cm3": 9.6e+21}}, "band_at_the_fermi_surface": {"slope_over_the_undoped_band's": 0.94, "at_each_pair_of_k_points": [0.96, 0.94, 0.94, 0.95], "with_only_the_seven_nearest_put_down_to_the_array": 0.95, "with_the_array's_own_slowing": 0.89, "weight_kept_percent": 88, "on_the_dopant_percent": 2.0, "mostly_in_its_shell": "p", "on_the_replaced_atom_when_undoped_percent": 0.3}, "scattering_potential_for_holes_eV_ang3": 14.0}, "r²SCAN, a meta-GGA": {"k_mesh": "6×6×6, through Γ", "spin": "It was run without spin.", "outcome": "Each dopant gives 1 free hole to the host's valence band, or 1.3×10²¹ cm⁻³.", "undoped_gap_eV": 4.991, "gap_change_eV": -0.039, "conduction_edge": {"shift_eV": 0.059, "weight_kept_percent": 99, "on_the_dopant_percent": 0.6}, "valence_edge": {"shift_eV": 0.098, "weight_kept_percent": 94, "on_the_dopant_percent": 1.5}, "free_holes": {"with_the_dopant": {"fermi_level_below_the_valence_edge_eV": 0.184, "fermi_level_below_the_conduction_edge_eV": 5.135, "optical_mass_in_electron_masses": 0.759, "unscreened_plasma_energy_eV": 1.55}, "undoped_in_a_uniform_background": {"gap_change_eV": 0.027, "fermi_level_below_the_valence_edge_eV": 0.202, "optical_mass_in_electron_masses": 0.698, "unscreened_plasma_energy_eV": 1.62}, "undoped_with_rigid_bands": {"fermi_level_below_the_valence_edge_eV": 0.202, "optical_mass_in_electron_masses": 0.696, "unscreened_plasma_energy_eV": 1.62, "states_at_the_fermi_level_per_eV_cm3": 9.9e+21}, "rigid_bands'_change_with_spin_orbit_coupling": {"fermi_level's_depth_eV": 0.007, "optical_mass_percent": 1}}, "band_at_the_fermi_surface": {"slope_over_the_undoped_band's": 0.92, "at_each_pair_of_k_points": [0.92, 0.91, 0.91, 0.93], "with_only_the_seven_nearest_put_down_to_the_array": 0.93, "with_the_array's_own_slowing": 0.87, "weight_kept_percent": 88, "on_the_dopant_percent": 2.0, "mostly_in_its_shell": "p", "on_the_replaced_atom_when_undoped_percent": 0.2}, "scattering_potential_for_holes_eV_ang3": 13.0}, "TASK, a meta-GGA made for band gaps": {"k_mesh": "6×6×6, through Γ", "spin": "It was run without spin.", "outcome": "Each dopant gives 1 free hole to the host's valence band, or 1.3×10²¹ cm⁻³.", "undoped_gap_eV": 5.445, "gap_change_eV": -0.033, "conduction_edge": {"shift_eV": 0.063, "weight_kept_percent": 99, "on_the_dopant_percent": 0.6}, "valence_edge": {"shift_eV": 0.095, "weight_kept_percent": 94, "on_the_dopant_percent": 1.2}, "free_holes": {"with_the_dopant": {"fermi_level_below_the_valence_edge_eV": 0.19, "fermi_level_below_the_conduction_edge_eV": 5.602, "optical_mass_in_electron_masses": 0.72, "unscreened_plasma_energy_eV": 1.6}, "undoped_in_a_uniform_background": {"gap_change_eV": 0.029, "fermi_level_below_the_valence_edge_eV": 0.207, "optical_mass_in_electron_masses": 0.667, "unscreened_plasma_energy_eV": 1.66}, "undoped_with_rigid_bands": {"fermi_level_below_the_valence_edge_eV": 0.207, "optical_mass_in_electron_masses": 0.666, "unscreened_plasma_energy_eV": 1.66, "states_at_the_fermi_level_per_eV_cm3": 9.6e+21}}, "band_at_the_fermi_surface": {"slope_over_the_undoped_band's": 0.93, "at_each_pair_of_k_points": [0.93, 0.92, 0.92, 0.93], "with_only_the_seven_nearest_put_down_to_the_array": 0.93, "with_the_array's_own_slowing": 0.88, "weight_kept_percent": 89, "on_the_dopant_percent": 1.7, "mostly_in_its_shell": "p", "on_the_replaced_atom_when_undoped_percent": 0.2}, "scattering_potential_for_holes_eV_ang3": 13.0}, "LAK, a meta-GGA made for gaps and bonding": {"k_mesh": "6×6×6, through Γ", "spin": "It was run without spin.", "outcome": "Each dopant gives 1 free hole to the host's valence band, or 1.3×10²¹ cm⁻³.", "undoped_gap_eV": 5.527, "gap_change_eV": -0.044, "conduction_edge": {"shift_eV": 0.058, "weight_kept_percent": 99, "on_the_dopant_percent": 0.6}, "valence_edge": {"shift_eV": 0.102, "weight_kept_percent": 93, "on_the_dopant_percent": 1.5}, "free_holes": {"with_the_dopant": {"fermi_level_below_the_valence_edge_eV": 0.188, "fermi_level_below_the_conduction_edge_eV": 5.671, "optical_mass_in_electron_masses": 0.752, "unscreened_plasma_energy_eV": 1.56}, "undoped_in_a_uniform_background": {"gap_change_eV": 0.027, "fermi_level_below_the_valence_edge_eV": 0.207, "optical_mass_in_electron_masses": 0.69, "unscreened_plasma_energy_eV": 1.63}, "undoped_with_rigid_bands": {"fermi_level_below_the_valence_edge_eV": 0.207, "optical_mass_in_electron_masses": 0.688, "unscreened_plasma_energy_eV": 1.63, "states_at_the_fermi_level_per_eV_cm3": 9.7e+21}}, "band_at_the_fermi_surface": {"slope_over_the_undoped_band's": 0.91, "at_each_pair_of_k_points": [0.92, 0.9, 0.91, 0.92], "with_only_the_seven_nearest_put_down_to_the_array": 0.92, "with_the_array's_own_slowing": 0.86, "weight_kept_percent": 88, "on_the_dopant_percent": 2.1, "mostly_in_its_shell": "p", "on_the_replaced_atom_when_undoped_percent": 0.3}, "scattering_potential_for_holes_eV_ang3": 13.0}, "agreement": "The methods agree on the number of free carriers. At the undoped lattice the gap narrows in HSE06, r²SCAN, TASK and LAK. Against the rigid bands', the optical mass changes by no more than 8% in HSE06, and rises in r²SCAN, TASK and LAK. That difference may be due to the correction for the array, rather than to the functionals."}, "run_times": ["PBEsol relaxation of a doped cell in VASP, 6 runs (64 atoms): 102 to 198 s each on 8 vCPUs (AMD EPYC, Intel Xeon).", "r²SCAN relaxation of a doped cell in VASP (64 atoms): 155 s on 8 vCPUs (AMD EPYC).", "r²SCAN relaxation of a doped cell in VASP (64 atoms): 1,433 s on 32 vCPUs (AMD EPYC).", "r²SCAN relaxation of a doped cell in VASP (128 atoms): 572 s on 16 vCPUs (AMD EPYC).", "r²SCAN bands of the doped cell in VASP (128 atoms): 1,041 s on 32 vCPUs (AMD EPYC).", "r²SCAN stress of the doped cell in VASP (128 atoms): 800 s on 32 vCPUs (AMD EPYC).", "r²SCAN stress of the undoped cell in VASP (128 atoms): 703 s on 32 vCPUs (AMD EPYC).", "r²SCAN bands of the undoped cell in VASP (128 atoms): 524 s on 32 vCPUs (AMD EPYC).", "r²SCAN bands of the undoped cell with carriers in a uniform background in VASP (128 atoms): 804 s on 32 vCPUs (AMD EPYC).", "TASK bands of the doped cell in VASP (128 atoms): 913 s on 32 vCPUs (Intel Xeon).", "TASK bands of the undoped cell in VASP (128 atoms): 874 s on 32 vCPUs (AMD EPYC).", "TASK bands of the undoped cell with carriers in a uniform background in VASP (128 atoms): 843 s on 32 vCPUs (Intel Xeon).", "LAK bands of the doped cell in VASP (128 atoms): 1,337 s on 32 vCPUs (AMD EPYC).", "LAK bands of the undoped cell in VASP (128 atoms): 734 s on 32 vCPUs (Intel Xeon).", "LAK bands of the undoped cell with carriers in a uniform background in VASP (128 atoms): 1,309 s on 32 vCPUs (Intel Xeon).", "HSE06 bands of the doped cell in VASP (128 atoms): 4,851 s on 32 vCPUs (AMD EPYC).", "HSE06 bands of the undoped cell in VASP (128 atoms): 5,650 s on 32 vCPUs (AMD EPYC).", "HSE06 bands of the undoped cell with carriers in a uniform background in VASP (128 atoms): 3,198 s on 32 vCPUs (AMD EPYC)."]}